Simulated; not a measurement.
{"material": "amorphous Hf₀.₈Sr₀.₂O₁.₅₄N₀.₁₇ on GaN", "family": "amorphous insulators on GaN and silicon carbide", "design": {"channel": "GaN", "host": "Hf", "guest": "Sr", "share": 0.2, "nitrogen": 0.1}, "what": "one periodic stack of amorphous Hf₀.₈Sr₀.₂O₁.₅₄N₀.₁₇ and GaN(0001), with two interfaces", "formula": "Ga120Hf32Sr8H18N128O69", "method": "Quenched from the melt with the learned potential PET-MAD, and partly relaxed in r²SCAN with the channel's inner planes held. The barriers use this stack's line-up, HSE06 edges for the channel, and dielectric-dependent PBE0 edges for the vibrating glass. The channel is two mirrored halves, whose backs are capped with hydrogen and face each other across a gap.", "check_against_measurements": {"summary": "Barriers for holes were compared with 18 photoemission values from three groups, mostly of simple oxides on GaN. A change of insulator within one group's values was 0.63 eV off, against 1.03 eV for predicting no change, but among the metal oxides alone it was hardly better than predicting no change. Barriers for electrons failed the same check (1.6 eV off, no better than no change), and oxynitrides, the interface's own dipole and the other properties are unchecked.", "properties": {"barrier for holes": {"bar": "missed, with an error in a change of 0.63 eV, where 0.5 was allowed and predicting no change gives 1.03", "least_change_taken_as_resolved": "0.65 eV"}}, "failed": {"barrier for electrons": "an error in a change of 1.63 eV, against a bar of 0.50 and 1.60 for predicting no change"}}, "known_limit": "Against 12 measured cases on GaN and SiC, ten of this method's conduction edges were within about 0.8 eV, as often high as low. MgO's was about 3 eV too low, and that of an oxide of Al and Ti 1.5 eV too high. So a change in the barrier for electrons between insulators was no better than predicting none.", "caveats": ["By our own rule, a cell is partly crystallised if its cations' strongest Bragg peak is over half a perfect crystal's. Glassy ones have 0.15 to 0.4 of it, and some lie between.", "The hybrid's gaps of these glasses can miss those of real films by about 2 eV either way. Silica's is 9.9 eV against a measured 8.9 (Afanas'ev and Stesmans, 2000), and MgO's barriers on GaN are 2.3 eV for holes and 0.1 for electrons, against a measured 1.2 and 2.8 (Supardan and colleagues, 2019)."], "against_photoemission": "This very pair wasn't compared. In the check's HfO₂ on GaN, the barrier for holes is 0.31 eV above the median of 2 series of measurements (whose values span 1.3 eV). Nitrogen moves the valence edge, and this design may miss by another amount.", "quench_ps": 13.8, "partly_crystallised": false, "strongest_bragg_peak_of_the_cations": 0.263, "barriers_ev": {"electrons": 1.632, "holes": 0.53}, "r2scan_gap_at_one_k_point_ev": 2.097, "largest_force_left_ev_angstrom": 0.117, "structure_from_learned_potential": {"lattice_angstrom": [[9.567, 5.524, 0.0], [-9.567, 5.524, 0.0], [0.0, 0.0, 47.475]], "sites_fractional": [["Ga", 0.9994, 0.4995, 0.5925], ["Ga", 0.1657, 0.835, 0.5919], ["Ga", 0.9975, 0.9993, 0.5921], ["Ga", 0.1625, 0.3313, 0.5907], ["Ga", 0.3301, 0.6665, 0.5872], ["Ga", 0.329, 0.1689, 0.5891], ["Ga", 0.5003, 0.4995, 0.5899], ["Ga", 0.663, 0.8333, 0.5902], ["Ga", 0.4966, 0.0019, 0.5888], ["Ga", 0.6678, 0.3311, 0.5895], ["Ga", 0.8299, 0.6643, 0.5896], ["Ga", 0.8281, 0.1602, 0.5938], ["N", 0.1626, 0.6666, 0.5773], ["N", 0.3289, 0.001, 0.5769], ["N", 0.161, 0.1656, 0.5771], ["N", 0.3317, 0.4971, 0.5772], ["N", 0.4981, 0.8348, 0.5763], ["N", 0.4997, 0.3334, 0.5771], ["N", 0.6641, 0.6669, 0.5773], ["N", 0.8314, 0.9977, 0.5777], ["N", 0.6667, 0.1643, 0.5772], ["N", 0.8343, 0.4992, 0.5769], ["N", 0.9975, 0.8335, 0.578], ["N", 0.9951, 0.3308, 0.579], ["Ga", 0.1649, 0.6665, 0.5362], ["Ga", 0.3322, 0.9996, 0.536], ["Ga", 0.1652, 0.1662, 0.5361], ["Ga", 0.333, 0.4988, 0.5359], ["Ga", 0.5005, 0.834, 0.5355], ["Ga", 0.5002, 0.3333, 0.5359], ["Ga", 0.6666, 0.667, 0.536], ["Ga", 0.8337, 0.0004, 0.5367], ["Ga", 0.6677, 0.1664, 0.5362], ["Ga", 0.8342, 0.4999, 0.5361], ["Ga", 0.0001, 0.8341, 0.5367], ["Ga", 0.9987, 0.3329, 0.5372], ["N", 0.0, 0.5, 0.5228], ["N", 0.1667, 0.8333, 0.5228], ["N", 0.0, 0.0, 0.5228], ["N", 0.1667, 0.3333, 0.5228], ["N", 0.3333, 0.6667, 0.5228], ["N", 0.3333, 0.1667, 0.5228], ["N", 0.5, 0.5, 0.5228], ["N", 0.6667, 0.8333, 0.5228], ["N", 0.5, 0.0, 0.5228], ["N", 0.6667, 0.3333, 0.5228], ["N", 0.8333, 0.6667, 0.5228], ["N", 0.8333, 0.1667, 0.5228], ["Ga", 0.0, 0.5, 0.4816], ["Ga", 0.1667, 0.8333, 0.4816], ["Ga", 0.0, 0.0, 0.4816], ["Ga", 0.1667, 0.3333, 0.4816], ["Ga", 0.3333, 0.6667, 0.4816], ["Ga", 0.3333, 0.1667, 0.4816], ["Ga", 0.5, 0.5, 0.4816], ["Ga", 0.6667, 0.8333, 0.4816], ["Ga", 0.5, 0.0, 0.4816], ["Ga", 0.6667, 0.3333, 0.4816], ["Ga", 0.8333, 0.6667, 0.4816], ["Ga", 0.8333, 0.1667, 0.4816], ["N", 0.1667, 0.6667, 0.4681], ["N", 0.3333, 1.0, 0.4681], ["N", 0.1667, 0.1667, 0.4681], ["N", 0.3333, 0.5, 0.4681], ["N", 0.5, 0.8333, 0.4681], ["N", 0.5, 0.3333, 0.4681], ["N", 0.6667, 0.6667, 0.4681], ["N", 0.8333, 1.0, 0.4681], ["N", 0.6667, 0.1667, 0.4681], ["N", 0.8333, 0.5, 0.4681], ["N", 0.0, 0.8333, 0.4681], ["N", 1.0, 0.3333, 0.4681], ["Ga", 0.1667, 0.6667, 0.4269], ["Ga", 0.3333, 1.0, 0.4269], ["Ga", 0.1667, 0.1667, 0.4269], ["Ga", 0.3333, 0.5, 0.4269], ["Ga", 0.5, 0.8333, 0.4269], ["Ga", 0.5, 0.3333, 0.4269], ["Ga", 0.6667, 0.6667, 0.4269], ["Ga", 0.8333, 1.0, 0.4269], ["Ga", 0.6667, 0.1667, 0.4269], ["Ga", 0.8333, 0.5, 0.4269], ["Ga", 0.0, 0.8333, 0.4269], ["Ga", 1.0, 0.3333, 0.4269], ["N", 0.0, 0.5, 0.4134], ["N", 0.1667, 0.8333, 0.4134], ["N", 0.0, 0.0, 0.4134], ["N", 0.1667, 0.3333, 0.4134], ["N", 0.3333, 0.6667, 0.4134], ["N", 0.3333, 0.1667, 0.4134], ["N", 0.5, 0.5, 0.4134], ["N", 0.6667, 0.8333, 0.4134], ["N", 0.5, 0.0, 0.4134], ["N", 0.6667, 0.3333, 0.4134], ["N", 0.8333, 0.6667, 0.4134], ["N", 0.8333, 0.1667, 0.4134], ["Ga", 0.0, 0.5, 0.3722], ["Ga", 0.1667, 0.8333, 0.3722], ["Ga", 0.0, 0.0, 0.3722], ["Ga", 0.1667, 0.3333, 0.3722], ["Ga", 0.3333, 0.6667, 0.3722], ["Ga", 0.3333, 0.1667, 0.3722], ["Ga", 0.5, 0.5, 0.3722], ["Ga", 0.6667, 0.8333, 0.3722], ["Ga", 0.5, 0.0, 0.3722], ["Ga", 0.6667, 0.3333, 0.3722], ["Ga", 0.8333, 0.6667, 0.3722], ["Ga", 0.8333, 0.1667, 0.3722], ["N", 0.1667, 0.6667, 0.3587], ["N", 0.3333, 1.0, 0.3587], ["N", 0.1667, 0.1667, 0.3587], ["N", 0.3333, 0.5, 0.3587], ["N", 0.5, 0.8333, 0.3587], ["N", 0.5, 0.3333, 0.3587], ["N", 0.6667, 0.6667, 0.3587], ["N", 0.8333, 1.0, 0.3587], ["N", 0.6667, 0.1667, 0.3587], ["N", 0.8333, 0.5, 0.3587], ["N", 0.0, 0.8333, 0.3587], ["N", 1.0, 0.3333, 0.3587], ["H", 0.3333, 1.0, 0.3372], ["H", 0.1667, 0.1667, 0.3372], ["H", 0.3333, 0.5, 0.3372], ["H", 0.5, 0.8333, 0.3372], ["H", 0.6667, 0.6667, 0.3372], ["H", 0.6667, 0.1667, 0.3372], ["H", 0.8333, 0.5, 0.3372], ["H", 0.0, 0.8333, 0.3372], ["H", 1.0, 0.3333, 0.3372], ["Ga", 0.995, 0.5024, 0.9991], ["Ga", 0.1594, 0.8327, 0.9959], ["Ga", 0.996, 0.0009, 0.0009], ["Ga", 0.1637, 0.3351, 0.9971], ["Ga", 0.3285, 0.6642, 0.9978], ["Ga", 0.3322, 0.166, 0.0083], ["Ga", 0.4963, 0.4975, 0.0008], ["Ga", 0.6646, 0.8319, 0.0017], ["Ga", 0.4969, 0.9976, 0.0014], ["Ga", 0.6656, 0.3278, 0.0011], ["Ga", 0.8233, 0.662, 0.0013], ["Ga", 0.8254, 0.1626, 0.997], ["N", 0.1628, 0.6689, 0.0125], ["N", 0.3262, 0.9951, 0.0136], ["N", 0.1658, 0.1701, 0.0131], ["N", 0.3284, 0.4982, 0.0129], ["N", 0.4949, 0.8294, 0.0134], ["N", 0.5001, 0.3313, 0.0148], ["N", 0.6608, 0.6642, 0.0149], ["N", 0.8307, 0.0023, 0.014], ["N", 0.6641, 0.1617, 0.0141], ["N", 0.8293, 0.4973, 0.014], ["N", 0.9951, 0.832, 0.0125], ["N", 0.9934, 0.3308, 0.0111], ["Ga", 0.1664, 0.6671, 0.0537], ["Ga", 0.332, 0.9967, 0.0554], ["Ga", 0.1647, 0.1679, 0.0553], ["Ga", 0.3322, 0.5001, 0.054], ["Ga", 0.4988, 0.8317, 0.0545], ["Ga", 0.5022, 0.3352, 0.056], ["Ga", 0.6663, 0.6666, 0.0554], ["Ga", 0.8327, 0.001, 0.0547], ["Ga", 0.6674, 0.166, 0.0549], ["Ga", 0.8338, 0.4999, 0.0549], ["Ga", 0.0002, 0.833, 0.0541], ["Ga", 0.9986, 0.3327, 0.0533], ["N", 0.0, 0.5, 0.0682], ["N", 0.1667, 0.8333, 0.0682], ["N", 0.0, 0.0, 0.0682], ["N", 0.1667, 0.3333, 0.0682], ["N", 0.3333, 0.6667, 0.0682], ["N", 0.3333, 0.1667, 0.0682], ["N", 0.5, 0.5, 0.0682], ["N", 0.6667, 0.8333, 0.0682], ["N", 0.5, 0.0, 0.0682], ["N", 0.6667, 0.3333, 0.0682], ["N", 0.8333, 0.6667, 0.0682], ["N", 0.8333, 0.1667, 0.0682], ["Ga", 0.0, 0.5, 0.1094], ["Ga", 0.1667, 0.8333, 0.1094], ["Ga", 0.0, 0.0, 0.1094], ["Ga", 0.1667, 0.3333, 0.1094], ["Ga", 0.3333, 0.6667, 0.1094], ["Ga", 0.3333, 0.1667, 0.1094], ["Ga", 0.5, 0.5, 0.1094], ["Ga", 0.6667, 0.8333, 0.1094], ["Ga", 0.5, 0.0, 0.1094], ["Ga", 0.6667, 0.3333, 0.1094], ["Ga", 0.8333, 0.6667, 0.1094], ["Ga", 0.8333, 0.1667, 0.1094], ["N", 0.1667, 0.6667, 0.1229], ["N", 0.3333, 1.0, 0.1229], ["N", 0.1667, 0.1667, 0.1229], ["N", 0.3333, 0.5, 0.1229], ["N", 0.5, 0.8333, 0.1229], ["N", 0.5, 0.3333, 0.1229], ["N", 0.6667, 0.6667, 0.1229], ["N", 0.8333, 1.0, 0.1229], ["N", 0.6667, 0.1667, 0.1229], ["N", 0.8333, 0.5, 0.1229], ["N", 0.0, 0.8333, 0.1229], ["N", 1.0, 0.3333, 0.1229], ["Ga", 0.1667, 0.6667, 0.1641], ["Ga", 0.3333, 1.0, 0.1641], ["Ga", 0.1667, 0.1667, 0.1641], ["Ga", 0.3333, 0.5, 0.1641], ["Ga", 0.5, 0.8333, 0.1641], ["Ga", 0.5, 0.3333, 0.1641], ["Ga", 0.6667, 0.6667, 0.1641], ["Ga", 0.8333, 1.0, 0.1641], ["Ga", 0.6667, 0.1667, 0.1641], ["Ga", 0.8333, 0.5, 0.1641], ["Ga", 0.0, 0.8333, 0.1641], ["Ga", 1.0, 0.3333, 0.1641], ["N", 0.0, 0.5, 0.1776], ["N", 0.1667, 0.8333, 0.1776], ["N", 0.0, 0.0, 0.1776], ["N", 0.1667, 0.3333, 0.1776], ["N", 0.3333, 0.6667, 0.1776], ["N", 0.3333, 0.1667, 0.1776], ["N", 0.5, 0.5, 0.1776], ["N", 0.6667, 0.8333, 0.1776], ["N", 0.5, 0.0, 0.1776], ["N", 0.6667, 0.3333, 0.1776], ["N", 0.8333, 0.6667, 0.1776], ["N", 0.8333, 0.1667, 0.1776], ["Ga", 0.0, 0.5, 0.2188], ["Ga", 0.1667, 0.8333, 0.2188], ["Ga", 0.0, 0.0, 0.2188], ["Ga", 0.1667, 0.3333, 0.2188], ["Ga", 0.3333, 0.6667, 0.2188], ["Ga", 0.3333, 0.1667, 0.2188], ["Ga", 0.5, 0.5, 0.2188], ["Ga", 0.6667, 0.8333, 0.2188], ["Ga", 0.5, 0.0, 0.2188], ["Ga", 0.6667, 0.3333, 0.2188], ["Ga", 0.8333, 0.6667, 0.2188], ["Ga", 0.8333, 0.1667, 0.2188], ["N", 0.1667, 0.6667, 0.2323], ["N", 0.3333, 1.0, 0.2323], ["N", 0.1667, 0.1667, 0.2323], ["N", 0.3333, 0.5, 0.2323], ["N", 0.5, 0.8333, 0.2323], ["N", 0.5, 0.3333, 0.2323], ["N", 0.6667, 0.6667, 0.2323], ["N", 0.8333, 1.0, 0.2323], ["N", 0.6667, 0.1667, 0.2323], ["N", 0.8333, 0.5, 0.2323], ["N", 0.0, 0.8333, 0.2323], ["N", 1.0, 0.3333, 0.2323], ["H", 0.3333, 1.0, 0.2538], ["H", 0.1667, 0.1667, 0.2538], ["H", 0.3333, 0.5, 0.2538], ["H", 0.5, 0.8333, 0.2538], ["H", 0.6667, 0.6667, 0.2538], ["H", 0.6667, 0.1667, 0.2538], ["H", 0.8333, 0.5, 0.2538], ["H", 0.0, 0.8333, 0.2538], ["H", 1.0, 0.3333, 0.2538], ["Hf", 0.6145, 0.1449, 0.9325], ["Hf", 0.5115, 0.3025, 0.716], ["O", 0.4817, 0.9979, 0.9628], ["Hf", 0.481, 0.8357, 0.6499], ["N", 0.2267, 0.0636, 0.6802], ["O", 0.8795, 0.378, 0.7838], ["O", 0.6596, 0.7172, 0.8], ["O", 0.2147, 0.6777, 0.9082], ["Sr", 0.8702, 0.3066, 0.6671], ["Sr", 0.5662, 0.9533, 0.8689], ["O", 0.5143, 0.7187, 0.7339], ["O", 0.1809, 0.3415, 0.6303], ["O", 0.3341, 0.7547, 0.8479], ["O", 0.3428, 0.6653, 0.626], ["O", 0.0604, 0.4112, 0.8977], ["O", 0.0401, 0.7542, 0.6909], ["Hf", 0.7369, 0.213, 0.7574], ["O", 0.8178, 0.1338, 0.6318], ["O", 0.6473, 0.8402, 0.6294], ["N", 0.6705, 0.3441, 0.8314], ["Hf", 0.9293, 0.1375, 0.8142], ["O", 0.5314, 0.1537, 0.781], ["O", 0.7762, 0.0981, 0.788], ["Sr", 0.1664, 0.0762, 0.9284], ["Hf", 0.6304, 0.4451, 0.9373], ["O", 0.098, 0.6295, 0.7686], ["O", 0.0913, 0.2844, 0.7858], ["O", 0.5402, 0.5031, 0.9089], ["O", 0.9543, 0.9662, 0.8011], ["N", 0.1569, 0.8472, 0.9551], ["Hf", 0.8123, 0.6628, 0.7016], ["O", 0.5934, 0.5179, 0.6957], ["Hf", 0.8271, 0.7753, 0.8217], ["O", 0.153, 0.8301, 0.6306], ["Sr", 0.5996, 0.8614, 0.7771], ["Hf", 0.2149, 0.9138, 0.7071], ["O", 0.3977, 0.87, 0.7904], ["N", 0.938, 0.8533, 0.917], ["O", 0.1607, 0.8577, 0.8], ["O", 0.6722, 0.3399, 0.7377], ["O", 0.0626, 0.593, 0.84], ["Hf", 0.8198, 0.9729, 0.6572], ["O", 0.4331, 0.3889, 0.8112], ["O", 0.3117, 0.1706, 0.628], ["O", 0.1581, 0.3509, 0.9582], ["O", 0.0062, 0.5123, 0.6321], ["Sr", 0.6514, 0.4815, 0.8714], ["O", 0.2702, 0.4771, 0.8553], ["Hf", 0.3988, 0.5325, 0.7137], ["O", 0.6405, 0.9521, 0.6784], ["Sr", 0.631, 0.5205, 0.7748], ["O", 0.6609, 0.3039, 0.9629], ["O", 0.8175, 0.8156, 0.6799], ["O", 0.7024, 0.8907, 0.9049], ["O", 0.6889, 0.8371, 0.9634], ["Hf", 0.4795, 0.2314, 0.8149], ["O", 0.3692, 0.1133, 0.7307], ["O", 0.7359, 0.724, 0.8595], ["Hf", 0.8664, 0.8955, 0.8822], ["Hf", 0.1376, 0.4967, 0.939], ["Hf", 0.918, 0.2236, 0.88], ["O", 0.9985, 0.5213, 0.9592], ["O", 0.5296, 0.2562, 0.6746], ["Sr", 0.1785, 0.1816, 0.7473], ["O", 0.4611, 0.9679, 0.9106], ["O", 0.3457, 0.0918, 0.8415], ["N", 0.4116, 0.6678, 0.68], ["N", 0.8692, 0.6325, 0.8046], ["O", 0.1336, 0.1926, 0.8327], ["O", 0.5074, 0.5032, 0.6306], ["O", 0.3326, 0.8592, 0.7335], ["O", 0.1245, 0.9108, 0.7457], ["O", 0.7986, 0.6303, 0.9629], ["Hf", 0.1511, 0.1715, 0.658], ["O", 0.0017, 0.0385, 0.9632], ["Hf", 0.4971, 0.8677, 0.7125], ["O", 0.9401, 0.3048, 0.839], ["O", 0.8178, 0.6375, 0.6285], ["Hf", 0.1562, 0.0227, 0.8244], ["Hf", 0.2379, 0.7189, 0.8104], ["O", 0.9762, 0.108, 0.9024], ["Hf", 0.3485, 0.5101, 0.6493], ["N", 0.3156, 0.6641, 0.9578], ["Hf", 0.3379, 0.9911, 0.768], ["Hf", 0.3849, 0.0819, 0.6546], ["Hf", 0.1847, 0.5835, 0.8699], ["Hf", 0.998, 0.7329, 0.7702], ["O", 0.9963, 0.0147, 0.6315], ["O", 0.6267, 0.0276, 0.7364], ["O", 0.8364, 0.6713, 0.7434], ["Hf", 0.8707, 0.4485, 0.8207], ["O", 0.3782, 0.9163, 0.68], ["O", 0.5407, 0.2579, 0.916], ["O", 0.4689, 0.9894, 0.6277], ["O", 0.0075, 0.9002, 0.8517], ["O", 0.2776, 0.1218, 0.7876], ["Sr", 0.5218, 0.6719, 0.932], ["Hf", 0.9896, 0.6665, 0.6497], ["Hf", 0.8315, 0.9868, 0.94], ["O", 0.9189, 0.2983, 0.7363], ["O", 0.2173, 0.4598, 0.7333], ["Hf", 0.9506, 0.6977, 0.9356], ["O", 0.741, 0.1739, 0.8971], ["N", 0.823, 0.5174, 0.6763], ["Hf", 0.3227, 0.8365, 0.9395], ["O", 0.9775, 0.1399, 0.6776], ["O", 0.2448, 0.5478, 0.7972], ["O", 0.5055, 0.4795, 0.9634], ["O", 0.8144, 0.5353, 0.9124], ["O", 0.2958, 0.3674, 0.6807], ["Hf", 0.0749, 0.4333, 0.7618], ["O", 0.8328, 0.0383, 0.8518], ["Hf", 0.6508, 0.4557, 0.6529], ["O", 0.7892, 0.1325, 0.9568], ["O", 0.6668, 0.3254, 0.6278], ["O", 0.4255, 0.3916, 0.7391], ["Hf", 0.258, 0.3924, 0.8186]]}, "structure_after_r2scan": {"lattice_angstrom": [[9.567, 5.524, 0.0], [-9.567, 5.524, 0.0], [0.0, 0.0, 47.475]], "sites_fractional": [["Ga", 0.0042, 0.5016, 0.5923], ["Ga", 0.1703, 0.8368, 0.5919], ["Ga", 0.0026, 0.0017, 0.5923], ["Ga", 0.1672, 0.3336, 0.5915], ["Ga", 0.3349, 0.6687, 0.588], ["Ga", 0.3337, 0.1702, 0.5897], ["Ga", 0.5049, 0.5009, 0.5904], ["Ga", 0.6683, 0.8353, 0.5905], ["Ga", 0.5011, 0.0034, 0.589], ["Ga", 0.6709, 0.3327, 0.5898], ["Ga", 0.8348, 0.6662, 0.59], ["Ga", 0.8331, 0.1624, 0.5942], ["N", 0.1677, 0.6685, 0.5773], ["N", 0.3336, 0.003, 0.577], ["N", 0.1662, 0.1682, 0.5774], ["N", 0.3362, 0.4993, 0.5775], ["N", 0.5028, 0.8364, 0.5765], ["N", 0.503, 0.3351, 0.5771], ["N", 0.6685, 0.6683, 0.5776], ["N", 0.8361, 1.0, 0.5778], ["N", 0.6711, 0.1663, 0.5774], ["N", 0.838, 0.5006, 0.5771], ["N", 0.0017, 0.8353, 0.5781], ["N", 0.9998, 0.3327, 0.5791], ["Ga", 0.1657, 0.6667, 0.5363], ["Ga", 0.3328, 0.9999, 0.5361], ["Ga", 0.1659, 0.1666, 0.5364], ["Ga", 0.3334, 0.4991, 0.5362], ["Ga", 0.5009, 0.8342, 0.5358], ["Ga", 0.5004, 0.3335, 0.5361], ["Ga", 0.667, 0.6671, 0.5363], ["Ga", 0.8342, 0.0008, 0.5369], ["Ga", 0.6682, 0.1667, 0.5364], ["Ga", 0.8344, 0.5, 0.5363], ["Ga", 0.0004, 0.8342, 0.5368], ["Ga", 0.9993, 0.333, 0.5374], ["N", 0.0, 0.5, 0.5228], ["N", 0.1667, 0.8333, 0.5228], ["N", 0.0, 0.0, 0.5228], ["N", 0.1667, 0.3333, 0.5228], ["N", 0.3333, 0.6667, 0.5228], ["N", 0.3333, 0.1667, 0.5228], ["N", 0.5, 0.5, 0.5228], ["N", 0.6667, 0.8333, 0.5228], ["N", 0.5, 0.0, 0.5228], ["N", 0.6667, 0.3333, 0.5228], ["N", 0.8333, 0.6667, 0.5228], ["N", 0.8333, 0.1667, 0.5228], ["Ga", 0.0, 0.5, 0.4816], ["Ga", 0.1667, 0.8333, 0.4816], ["Ga", 0.0, 0.0, 0.4816], ["Ga", 0.1667, 0.3333, 0.4816], ["Ga", 0.3333, 0.6667, 0.4816], ["Ga", 0.3333, 0.1667, 0.4816], ["Ga", 0.5, 0.5, 0.4816], ["Ga", 0.6667, 0.8333, 0.4816], ["Ga", 0.5, 0.0, 0.4816], ["Ga", 0.6667, 0.3333, 0.4816], ["Ga", 0.8333, 0.6667, 0.4816], ["Ga", 0.8333, 0.1667, 0.4816], ["N", 0.1667, 0.6667, 0.4681], ["N", 0.3333, 1.0, 0.4681], ["N", 0.1667, 0.1667, 0.4681], ["N", 0.3333, 0.5, 0.4681], ["N", 0.5, 0.8333, 0.4681], ["N", 0.5, 0.3333, 0.4681], ["N", 0.6667, 0.6667, 0.4681], ["N", 0.8333, 1.0, 0.4681], ["N", 0.6667, 0.1667, 0.4681], ["N", 0.8333, 0.5, 0.4681], ["N", 0.0, 0.8333, 0.4681], ["N", 1.0, 0.3333, 0.4681], ["Ga", 0.1667, 0.6667, 0.4269], ["Ga", 0.3333, 1.0, 0.4269], ["Ga", 0.1667, 0.1667, 0.4269], ["Ga", 0.3333, 0.5, 0.4269], ["Ga", 0.5, 0.8333, 0.4269], ["Ga", 0.5, 0.3333, 0.4269], ["Ga", 0.6667, 0.6667, 0.4269], ["Ga", 0.8333, 1.0, 0.4269], ["Ga", 0.6667, 0.1667, 0.4269], ["Ga", 0.8333, 0.5, 0.4269], ["Ga", 0.0, 0.8333, 0.4269], ["Ga", 1.0, 0.3333, 0.4269], ["N", 0.0, 0.5, 0.4134], ["N", 0.1667, 0.8333, 0.4134], ["N", 0.0, 0.0, 0.4134], ["N", 0.1667, 0.3333, 0.4134], ["N", 0.3333, 0.6667, 0.4134], ["N", 0.3333, 0.1667, 0.4134], ["N", 0.5, 0.5, 0.4134], ["N", 0.6667, 0.8333, 0.4134], ["N", 0.5, 0.0, 0.4134], ["N", 0.6667, 0.3333, 0.4134], ["N", 0.8333, 0.6667, 0.4134], ["N", 0.8333, 0.1667, 0.4134], ["Ga", 0.0, 0.5, 0.3722], ["Ga", 0.1667, 0.8333, 0.3722], ["Ga", 0.0, 0.0, 0.3722], ["Ga", 0.1667, 0.3333, 0.3722], ["Ga", 0.3333, 0.6667, 0.3722], ["Ga", 0.3333, 0.1667, 0.3722], ["Ga", 0.5, 0.5, 0.3722], ["Ga", 0.6667, 0.8333, 0.3722], ["Ga", 0.5, 0.0, 0.3722], ["Ga", 0.6667, 0.3333, 0.3722], ["Ga", 0.8333, 0.6667, 0.3722], ["Ga", 0.8333, 0.1667, 0.3722], ["N", 0.1667, 0.6667, 0.3587], ["N", 0.3333, 1.0, 0.3587], ["N", 0.1667, 0.1667, 0.3587], ["N", 0.3333, 0.5, 0.3587], ["N", 0.5, 0.8333, 0.3587], ["N", 0.5, 0.3333, 0.3587], ["N", 0.6667, 0.6667, 0.3587], ["N", 0.8333, 1.0, 0.3587], ["N", 0.6667, 0.1667, 0.3587], ["N", 0.8333, 0.5, 0.3587], ["N", 0.0, 0.8333, 0.3587], ["N", 1.0, 0.3333, 0.3587], ["H", 0.3333, 1.0, 0.3372], ["H", 0.1667, 0.1667, 0.3372], ["H", 0.3333, 0.5, 0.3372], ["H", 0.5, 0.8333, 0.3372], ["H", 0.6667, 0.6667, 0.3372], ["H", 0.6667, 0.1667, 0.3372], ["H", 0.8333, 0.5, 0.3372], ["H", 0.0, 0.8333, 0.3372], ["H", 1.0, 0.3333, 0.3372], ["Ga", 0.9984, 0.503, 0.9989], ["Ga", 0.1628, 0.8329, 0.9957], ["Ga", 0.999, 0.002, 0.0008], ["Ga", 0.1661, 0.3364, 0.9975], ["Ga", 0.3322, 0.6659, 0.998], ["Ga", 0.3351, 0.1673, 0.0083], ["Ga", 0.4994, 0.4987, 0.0004], ["Ga", 0.6682, 0.8331, 0.0011], ["Ga", 0.5001, 0.9994, 0.0014], ["Ga", 0.6693, 0.3294, 0.001], ["Ga", 0.8269, 0.6634, 0.0011], ["Ga", 0.8282, 0.1632, 0.9972], ["N", 0.1658, 0.6693, 0.0127], ["N", 0.3291, 0.9963, 0.0136], ["N", 0.1685, 0.1713, 0.0134], ["N", 0.3319, 0.4992, 0.013], ["N", 0.4992, 0.8315, 0.0133], ["N", 0.5034, 0.3327, 0.0146], ["N", 0.664, 0.6655, 0.0147], ["N", 0.8334, 0.0029, 0.014], ["N", 0.667, 0.1632, 0.0142], ["N", 0.8328, 0.499, 0.0139], ["N", 0.9983, 0.8331, 0.0124], ["N", 0.9958, 0.3318, 0.0114], ["Ga", 0.1667, 0.6672, 0.0536], ["Ga", 0.3321, 0.9966, 0.0552], ["Ga", 0.1649, 0.1681, 0.0553], ["Ga", 0.3327, 0.5003, 0.0539], ["Ga", 0.4995, 0.8319, 0.0543], ["Ga", 0.5027, 0.3356, 0.0557], ["Ga", 0.6666, 0.6669, 0.0551], ["Ga", 0.8327, 0.001, 0.0545], ["Ga", 0.6677, 0.1661, 0.0548], ["Ga", 0.8342, 0.5002, 0.0547], ["Ga", 0.0004, 0.833, 0.0539], ["Ga", 0.9987, 0.3329, 0.0533], ["N", 0.0, 0.5, 0.0682], ["N", 0.1667, 0.8333, 0.0682], ["N", 0.0, 0.0, 0.0682], ["N", 0.1667, 0.3333, 0.0682], ["N", 0.3333, 0.6667, 0.0682], ["N", 0.3333, 0.1667, 0.0682], ["N", 0.5, 0.5, 0.0682], ["N", 0.6667, 0.8333, 0.0682], ["N", 0.5, 0.0, 0.0682], ["N", 0.6667, 0.3333, 0.0682], ["N", 0.8333, 0.6667, 0.0682], ["N", 0.8333, 0.1667, 0.0682], ["Ga", 0.0, 0.5, 0.1094], ["Ga", 0.1667, 0.8333, 0.1094], ["Ga", 0.0, 0.0, 0.1094], ["Ga", 0.1667, 0.3333, 0.1094], ["Ga", 0.3333, 0.6667, 0.1094], ["Ga", 0.3333, 0.1667, 0.1094], ["Ga", 0.5, 0.5, 0.1094], ["Ga", 0.6667, 0.8333, 0.1094], ["Ga", 0.5, 0.0, 0.1094], ["Ga", 0.6667, 0.3333, 0.1094], ["Ga", 0.8333, 0.6667, 0.1094], ["Ga", 0.8333, 0.1667, 0.1094], ["N", 0.1667, 0.6667, 0.1229], ["N", 0.3333, 1.0, 0.1229], ["N", 0.1667, 0.1667, 0.1229], ["N", 0.3333, 0.5, 0.1229], ["N", 0.5, 0.8333, 0.1229], ["N", 0.5, 0.3333, 0.1229], ["N", 0.6667, 0.6667, 0.1229], ["N", 0.8333, 1.0, 0.1229], ["N", 0.6667, 0.1667, 0.1229], ["N", 0.8333, 0.5, 0.1229], ["N", 0.0, 0.8333, 0.1229], ["N", 1.0, 0.3333, 0.1229], ["Ga", 0.1667, 0.6667, 0.1641], ["Ga", 0.3333, 1.0, 0.1641], ["Ga", 0.1667, 0.1667, 0.1641], ["Ga", 0.3333, 0.5, 0.1641], ["Ga", 0.5, 0.8333, 0.1641], ["Ga", 0.5, 0.3333, 0.1641], ["Ga", 0.6667, 0.6667, 0.1641], ["Ga", 0.8333, 1.0, 0.1641], ["Ga", 0.6667, 0.1667, 0.1641], ["Ga", 0.8333, 0.5, 0.1641], ["Ga", 0.0, 0.8333, 0.1641], ["Ga", 1.0, 0.3333, 0.1641], ["N", 0.0, 0.5, 0.1776], ["N", 0.1667, 0.8333, 0.1776], ["N", 0.0, 0.0, 0.1776], ["N", 0.1667, 0.3333, 0.1776], ["N", 0.3333, 0.6667, 0.1776], ["N", 0.3333, 0.1667, 0.1776], ["N", 0.5, 0.5, 0.1776], ["N", 0.6667, 0.8333, 0.1776], ["N", 0.5, 0.0, 0.1776], ["N", 0.6667, 0.3333, 0.1776], ["N", 0.8333, 0.6667, 0.1776], ["N", 0.8333, 0.1667, 0.1776], ["Ga", 0.0, 0.5, 0.2188], ["Ga", 0.1667, 0.8333, 0.2188], ["Ga", 0.0, 0.0, 0.2188], ["Ga", 0.1667, 0.3333, 0.2188], ["Ga", 0.3333, 0.6667, 0.2188], ["Ga", 0.3333, 0.1667, 0.2188], ["Ga", 0.5, 0.5, 0.2188], ["Ga", 0.6667, 0.8333, 0.2188], ["Ga", 0.5, 0.0, 0.2188], ["Ga", 0.6667, 0.3333, 0.2188], ["Ga", 0.8333, 0.6667, 0.2188], ["Ga", 0.8333, 0.1667, 0.2188], ["N", 0.1667, 0.6667, 0.2323], ["N", 0.3333, 1.0, 0.2323], ["N", 0.1667, 0.1667, 0.2323], ["N", 0.3333, 0.5, 0.2323], ["N", 0.5, 0.8333, 0.2323], ["N", 0.5, 0.3333, 0.2323], ["N", 0.6667, 0.6667, 0.2323], ["N", 0.8333, 1.0, 0.2323], ["N", 0.6667, 0.1667, 0.2323], ["N", 0.8333, 0.5, 0.2323], ["N", 0.0, 0.8333, 0.2323], ["N", 1.0, 0.3333, 0.2323], ["H", 0.3333, 1.0, 0.2538], ["H", 0.1667, 0.1667, 0.2538], ["H", 0.3333, 0.5, 0.2538], ["H", 0.5, 0.8333, 0.2538], ["H", 0.6667, 0.6667, 0.2538], ["H", 0.6667, 0.1667, 0.2538], ["H", 0.8333, 0.5, 0.2538], ["H", 0.0, 0.8333, 0.2538], ["H", 1.0, 0.3333, 0.2538], ["Hf", 0.6228, 0.1471, 0.9325], ["Hf", 0.5375, 0.3099, 0.7174], ["O", 0.4866, 0.0007, 0.963], ["Hf", 0.4953, 0.8421, 0.6504], ["N", 0.2447, 0.0694, 0.6807], ["O", 0.9043, 0.3824, 0.7849], ["O", 0.6877, 0.727, 0.8002], ["O", 0.231, 0.6814, 0.9079], ["Sr", 0.8939, 0.3146, 0.6678], ["Sr", 0.5799, 0.9635, 0.8679], ["O", 0.5366, 0.725, 0.7343], ["O", 0.1899, 0.3458, 0.6308], ["O", 0.3563, 0.7584, 0.8485], ["O", 0.3553, 0.6718, 0.6266], ["O", 0.0767, 0.4155, 0.8978], ["O", 0.0583, 0.7594, 0.6913], ["Hf", 0.7631, 0.2186, 0.7583], ["O", 0.8303, 0.1398, 0.6322], ["O", 0.6605, 0.8455, 0.6296], ["N", 0.6966, 0.3457, 0.8333], ["Hf", 0.9564, 0.1451, 0.8148], ["O", 0.5583, 0.159, 0.7818], ["O", 0.802, 0.1037, 0.7888], ["Sr", 0.177, 0.0838, 0.9286], ["Hf", 0.6375, 0.4468, 0.9368], ["O", 0.1223, 0.6347, 0.7694], ["O", 0.1178, 0.2908, 0.7868], ["O", 0.5497, 0.5057, 0.9083], ["O", 0.9832, 0.9748, 0.8018], ["N", 0.1642, 0.8477, 0.9551], ["Hf", 0.8348, 0.671, 0.7023], ["O", 0.6139, 0.5255, 0.6968], ["Hf", 0.8545, 0.7834, 0.8219], ["O", 0.1611, 0.8327, 0.6303], ["Sr", 0.6248, 0.8686, 0.7773], ["Hf", 0.2355, 0.9191, 0.7072], ["O", 0.4229, 0.8764, 0.7912], ["N", 0.9469, 0.8593, 0.918], ["O", 0.1846, 0.8626, 0.8007], ["O", 0.697, 0.3468, 0.7395], ["O", 0.0864, 0.5989, 0.8403], ["Hf", 0.8345, 0.9772, 0.6575], ["O", 0.4628, 0.3964, 0.8133], ["O", 0.324, 0.1748, 0.6287], ["O", 0.1637, 0.356, 0.959], ["O", 0.016, 0.5164, 0.6317], ["Sr", 0.6605, 0.4878, 0.8701], ["O", 0.2939, 0.4799, 0.8562], ["Hf", 0.4226, 0.5395, 0.714], ["O", 0.6578, 0.9578, 0.6787], ["Sr", 0.6547, 0.5298, 0.7749], ["O", 0.6708, 0.308, 0.963], ["O", 0.8353, 0.821, 0.6803], ["O", 0.7157, 0.8943, 0.904], ["O", 0.6974, 0.839, 0.963], ["Hf", 0.5077, 0.2365, 0.8157], ["O", 0.3958, 0.1204, 0.7312], ["O", 0.7588, 0.73, 0.8592], ["Hf", 0.8827, 0.9018, 0.8819], ["Hf", 0.1469, 0.501, 0.9389], ["Hf", 0.9328, 0.2292, 0.8804], ["O", 0.0066, 0.5229, 0.9593], ["O", 0.5496, 0.2646, 0.6761], ["Sr", 0.204, 0.1879, 0.7477], ["O", 0.4771, 0.969, 0.9107], ["O", 0.3735, 0.0949, 0.842], ["N", 0.4277, 0.6736, 0.6805], ["N", 0.8927, 0.6381, 0.8048], ["O", 0.1615, 0.199, 0.8336], ["O", 0.5174, 0.5078, 0.631], ["O", 0.3551, 0.8656, 0.734], ["O", 0.1501, 0.9192, 0.7464], ["O", 0.8079, 0.6341, 0.9627], ["Hf", 0.1668, 0.1758, 0.6584], ["O", 0.0091, 0.0433, 0.9636], ["Hf", 0.5184, 0.8735, 0.7129], ["O", 0.9684, 0.3133, 0.8395], ["O", 0.8279, 0.6404, 0.6288], ["Hf", 0.1828, 0.0286, 0.8251], ["Hf", 0.2623, 0.7244, 0.8107], ["O", 0.9897, 0.114, 0.9034], ["Hf", 0.3589, 0.5152, 0.6497], ["N", 0.3246, 0.6687, 0.9582], ["Hf", 0.3647, 0.9981, 0.7683], ["Hf", 0.4067, 0.0942, 0.6551], ["Hf", 0.206, 0.5862, 0.8699], ["Hf", 0.0237, 0.739, 0.7705], ["O", 0.0087, 0.0188, 0.6315], ["O", 0.6499, 0.0331, 0.7371], ["O", 0.8609, 0.6783, 0.7439], ["Hf", 0.8947, 0.4548, 0.8214], ["O", 0.3989, 0.9266, 0.6805], ["O", 0.5412, 0.255, 0.9172], ["O", 0.48, 0.994, 0.628], ["O", 0.0317, 0.9094, 0.8528], ["O", 0.3046, 0.1288, 0.7886], ["Sr", 0.5311, 0.6769, 0.9304], ["Hf", 0.0017, 0.6706, 0.6499], ["Hf", 0.8403, 0.9898, 0.9396], ["O", 0.9448, 0.303, 0.7373], ["O", 0.2428, 0.4661, 0.7345], ["Hf", 0.9579, 0.7004, 0.935], ["O", 0.7568, 0.1809, 0.8981], ["N", 0.8389, 0.5213, 0.6768], ["Hf", 0.3315, 0.839, 0.939], ["O", 0.9925, 0.1425, 0.678], ["O", 0.2709, 0.5532, 0.7983], ["O", 0.5135, 0.4824, 0.9632], ["O", 0.8215, 0.5362, 0.9121], ["O", 0.3124, 0.3742, 0.681], ["Hf", 0.1004, 0.4391, 0.7628], ["O", 0.8548, 0.047, 0.8523], ["Hf", 0.6641, 0.4631, 0.6537], ["O", 0.794, 0.1319, 0.9574], ["O", 0.6626, 0.3248, 0.628], ["O", 0.449, 0.3979, 0.74], ["Hf", 0.2855, 0.398, 0.8194]]}, "definitions": "The barrier for holes is the channel's valence edge less the insulator's, and that for electrons is the insulator's conduction edge less the channel's. By our own rule, the glass's valence edge passes over one filled level for every 20 anions, which in oxides usually puts it 0.2 to 0.7 eV under the highest, and with nitrogen can put it further. Its conduction edge passes over up to as many empty levels that are spread over fewer than ten atoms.", "run_times": ["r²SCAN and HSE06 on the channel's crystal (4 atoms): 11 s on 16 vCPUs (Intel Xeon).", "melt, quench and vibrations of the glass with PET-MAD, 6 runs (95 atoms): 1,537 to 1,838 s each on 4 vCPUs (AMD EPYC).", "r²SCAN relaxation of the glass in the DFT code, 6 runs (95 atoms): 210 to 334 s each on 16 vCPUs (AMD EPYC).", "levels of the glass in the DFT code, once with HSE06 and twice with dielectric-dependent PBE0, 6 runs (95 atoms): 499 to 830 s each on 16 vCPUs (AMD EPYC, Intel Xeon).", "melt and quench of the insulator on the channel with PET-MAD, 10 runs (285 atoms): 581 to 1,818 s each on 16 vCPUs (AMD EPYC, Intel Xeon).", "r²SCAN relaxation of the stack in the DFT code, 10 runs (375 atoms): 458 to 1,048 s each on 16 vCPUs (AMD EPYC)."]}